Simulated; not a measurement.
{"formula": "V3Fe", "space_group": "Fm-3m", "property": "plasma frequency and Fermi velocity", "method": {"name": "r²SCAN", "program": "The DFT code and BoltzTraP2 26.3.1", "known_error": "In our tests on 28 metals, its plasma frequencies missed the measured ones by 13% in the median and were mostly too high, most of all in the magnets Fe and FeSn, at 1.7 and 2.6 times the measured."}, "notes": ["BoltzTraP2 interpolated the bands from 145 irreducible k-points. The sums over the Fermi surface are at 300 K, without spin–orbit coupling. The plasma frequency is Drude's, unscreened. All electrons are taken to have one mean free path λ, which isn't calculated. Correlations that make electrons heavier are left out.", "These are the figures of the magnetic order that is given, and can change much with that order.", "The remaining notes are on the crystal's structure and ground state.", "r²SCAN puts the magnetic metals Cr, Fe and Co too low in energy beside many of their compounds, so one that has been made can seem unstable, most of all where that element is among its competing phases.", "r²SCAN can give a metal moments that are too large, or that the real one lacks, and can choose the wrong order."], "caution": "The crystal's structure or ground state is in some doubt; see the notes after the results.", "values": {"plasma_frequency_eV": 4.93, "rms_fermi_velocity_1e5_m_per_s": 4.2, "resistivity_times_mean_free_path_1e-16_ohm_m2": 9.43, "spin_polarisation_of_current_percent": -49}, "structure": {"cell": {"a": 5.861}, "sites": [["V", "4a", 0, 0, 0], ["V", "8c", 0.25, 0.25, 0.25], ["Fe", "4b", 0.5, 0.5, 0.5]], "relaxed_in": "r²SCAN", "starting_structure": "a calculated one from the Open Quantum Materials Database"}, "ground_state": {"method": "r²SCAN", "program": "dft", "energy_above_hull_meV_per_atom": 23, "magnetic_order": "ferrimagnetic"}, "notes_on_the_results": {"notes": ["The mean plasma frequency is 2.49 eV for the majority spin and 4.25 eV for the minority spin, which add in squares. In these sums the two spins have 0.13 and 0.53 states per eV and atom, with root-mean-square velocities of 4.76 and 4.05 × 10⁵ m/s. With one relaxation time, the current's spin polarisation is 49%, in favour of the minority spin.", "The remaining notes are on the crystal's structure and ground state.", "The crystal lies 23 meV per atom above another structure of this formula, one built by analogy with a form of Mn₃Fe, in space group P4/mmm.", "Another structure of this formula, one from the Materials Project in space group Pm-3n, lies 10 meV per atom below the crystal."]}, "run_times": {"this_property": ["r²SCAN single point with band energies, 3 runs (4 atoms, 16×16×16 k-mesh, spin-polarised): from 13 s (bands at 145 k-points) to 16 s (bands at 320 k-points) on 4 vCPUs (AMD EPYC), summing to 43 s.", "BoltzTraP2, band interpolation and Boltzmann transport, 2 runs (4 atoms, 10 bands): 10 s (56 irreducible k-points) and 12 s (145 irreducible k-points) on 4 vCPUs (AMD EPYC).", "Together these used 4.3 vCPU-minutes."]}}